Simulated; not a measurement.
{"property": "hyperfine couplings of a paramagnetic defect, as ESR and ENDOR would see them", "host": "4H-SiC", "formula": "SiC", "defect": "an interstitial C", "symbol": "C_i", "charge": 0, "spin_S": "1", "method": "Every coupling is calculated by DFT, and not measured, in the plane-wave PAW program VASP 6.6.1 (a patched build), with the tensors as in Szász, Hornos, Marsman and Gali (Phys. Rev. B 88, 075202). Each is under its method's name: the screened hybrid HSE06; DD-PBE0, an unscreened hybrid with a share of 1/ε∞ = 0.151 of exact exchange (with ε∞ from r²SCAN in our DFT code); the meta-GGA r²SCAN; or the GGA PBEsol. With less exact exchange a trapped carrier tends to spread further. The cell has 160 sites, on r²SCAN's lattice from our DFT code, with the Γ point alone, a cutoff of 400 eV and the PAW files C and Si_GW. The starting structure and the spin came from an earlier search over sites, shapes and spins, in r²SCAN and HSE06 in our DFT code. HSE06 relaxed it at that spin, aiming at forces under 0.05 eV/Å. Each method was then made self-consistent at that one structure and spin, from HSE06's orbitals. To show the one k-point's error, which is probably smaller in the hybrids, PBEsol was also run on a 2×2×2 Monkhorst–Pack mesh. The contact term includes VASP's perturbative term for the core's polarisation at C, which VASP finds with a GGA's potential in every method. It leaves out the frozen core's polarisation at Si. The calculation is scalar-relativistic, with no spin–orbit coupling, and so has no g shift and no orbital term. It has no vibrations either. Nuclear spins, moments and abundances are from EasySpin's table, after Stone (IAEA INDC(NDS)-0658 and 0650).", "lab_check": "For nuclei other than transition-metal guests' own, the method passed its check against 73 measured couplings of 45 centres: HSE06's median error in a coupling's size was 7%, with 65 within 30%. DD-PBE0's was 7%, r²SCAN's 10% and PBEsol's 19%. HSE06's median error in 16 measured quadrupole couplings' sizes was 8%, and 58 of 71 centres had the point group of their source's model. Signs weren't checked, and many of the measured values were read from abstracts or from others' tables. Another 8 measured centres have no finished calculation.", "known_error": "In tests in HSE06 on a few centres, the largest coupling of the atom with the most spin changed by up to 7% in a cell twice as large (5 centres, in SiC, AlN, Si₃N₄ and HfO₂), by up to 3% with a higher cutoff and finer grids (9 centres), and by under 1% when relaxed further (10). In the first two of those tests, weaker couplings changed by up to 11% and 6%. All of those were at the Γ point. For five more centres in smaller cells of InGaZnO₄, In₂O₃ and ZnO, three of them at a mean-value point, the higher cutoff and finer grids changed none by over 4%. In narrower gaps the spin reaches further, and the errors are larger: for Se⁺ in Si, in PBEsol, 512 sites on a mesh changed the nearest Si's coupling by about 20%, and a weaker one by over a factor of two. Each PAW file was tested on a few small radicals or free ions, against all-electron X2C in PySCF in the same functional, with the coupling's operator by our own code. Each isotope below has VASP's error in a for the worst test with s-like spin, and for the worst with pure p or d spin, whose a comes from polarisation alone, where there was such a test. Those errors are percentages of the all-electron HSE06 value, and a positive one lies on the side away from zero. With p or d spin, much of r²SCAN's and PBEsol's difference from HSE06 in a is this error in the core's treatment, so b and the atoms' spins compare the functionals more fairly. The field gradients weren't tested in that way. Quadrupole couplings of B, Zn, Ga, Ge and In may be somewhat off. Searching 61 defects again, with three times the random moves, found a lower state at 7 of their 183 stable charges (4%).", "definitions": "Couplings are for H = S·A·I, with the state's whole spin S, and include the sign of the isotope's magnetic moment. The isotropic part a is the contact term. The axial part b is half of the dipolar principal value of largest size, so an axial tensor has a + 2b along its axis and a − b across it. At g = 2, 28.0 MHz splits a line by 1 mT. Vzz is the electric field gradient's principal value of largest size, and η is |Vxx − Vyy|/|Vzz|. In the methods other than HSE06, b and Vzz are from the principal values whose axes lie nearest to HSE06's. An atom's spin is the net spin, in electrons, of all the space that is nearer to it than to any other atom, so a vacancy's is shared among its neighbours. The parts by angular momentum are those within its PAW sphere, which misses much of a diffuse orbital and can take in some of a neighbour's. Places are in Å from the defect's middle. They and the axes are in the Cartesian frame of the primitive cell below. A small v is a vacancy.", "notes": ["Another state, with Sz = 0, was relaxed too, and in HSE06 lies 0.07 eV above this one. That one has opposed spins, and so is a mixture of spin states, whose own energies usually lie further apart."], "structure_in_HSE06": {"in_words": "One C lies 0.70 Å from a 4-fold site of C, with 1 C at 1.36 Å and 2 Si at 1.78 Å. Of the host's other atoms, these have drawn apart: Si–C from 1.88 to 2.60 Å and Si–C from 1.88 to 2.57 Å.", "atoms_as_element_x_y_z_spin": ["C 0.50 -0.28 0.37 0.67", "C -0.50 0.28 -0.37 0.65", "Si 0.07 -1.96 0.77 0.05", "Si 1.75 0.92 0.77 0.05", "Si -0.13 0.08 -2.10 0.08", "Si -1.78 1.02 0.62 0.05"]}, "spin_on_all_atoms_by_element": {"HSE06": {"C": 1.62, "Si": 0.38}, "DD-PBE0": {"C": 1.6, "Si": 0.4}, "r²SCAN": {"C": 1.62, "Si": 0.38}, "PBEsol": {"C": 1.54, "Si": 0.46}, "PBEsol on the mesh": {"C": 1.56, "Si": 0.44}}, "isotopes": {"¹³C": {"I": "1/2", "γ/2π_MHz/T": 10.708, "natural_abundance_percent": 1.07, "tests_on_radicals": {"with s-like spin": {"all_electron_a_in_HSE06_MHz": 288, "VASP's_error_percent": {"HSE06": 1, "r²SCAN": 9, "PBEsol": 5}}, "with pure p spin": {"all_electron_a_in_HSE06_MHz": 83.2, "VASP's_error_percent": {"HSE06": 5, "r²SCAN": 40, "PBEsol": 19}}, "VASP's_error_in_b_in_HSE06_percent": 3}}, "²⁹Si": {"I": "1/2", "γ/2π_MHz/T": -8.465, "natural_abundance_percent": 4.6832, "tests_on_radicals": {"with s-like spin": {"all_electron_a_in_HSE06_MHz": -416, "VASP's_error_percent": {"HSE06": 1, "r²SCAN": -5, "PBEsol": 2}}, "with pure p spin": {"all_electron_a_in_HSE06_MHz": -145, "VASP's_error_percent": {"HSE06": 3, "r²SCAN": -15, "PBEsol": 8}}, "VASP's_error_in_b_in_HSE06_percent": -1}}}, "about_the_shells": "No symmetry was imposed on the runs. The approximate point group has those of the crystal's operations that keep the nearby atoms within 0.07 Å (0.2 Å in a flexible network, if its bonds match), and the main spins and their couplings within 15%, in HSE06 or on a mesh if one was run. Spins and tensors are averaged over it, since the supercell and its k-point often have less symmetry than the defect. Where they split like nuclei by more than that, the group found is too low. A shell is the nuclei of one element that lie about as far from the defect's middle and whose principal values match within about 5% of the largest, by symmetry or by chance. Its values are their mean, and its place, neighbours and axis are those of one of them. Only the defect's own atoms, those with the most spin and the most strongly coupled are given, and none that lies nearly as close to the defect's image in the next cell. The values are for one frozen structure, whose spin can be gathered on fewer atoms than ESR finds. A real centre that hops or tunnels between like distortions shows their average, and one on another of the host's sites may differ.", "approximate_point_group": "Cs", "shells": [{"nucleus": "¹³C", "count": 1, "role": "the defect's own and the one with the most spin in HSE06", "place_Å": "0.50 -0.28 0.37", "neighbours": "1 C at 1.36 Å and 2 Si at 1.78 Å", "spin_on_each_atom": {"HSE06": 0.667, "DD-PBE0": 0.649, "r²SCAN": 0.666, "PBEsol": 0.598, "PBEsol on the mesh": 0.599}, "spin_in_its_sphere_in_HSE06": {"s": 0.017, "p": 0.35}, "isotropic_a_MHz": {"HSE06": 18.2, "DD-PBE0": 15.3, "r²SCAN": 44.9}, "core's_part_of_a_in_HSE06_MHz": -37.7, "axial_b_MHz": {"HSE06": 26.2, "DD-PBE0": 25.5, "r²SCAN": 27.6, "PBEsol": 22.4, "PBEsol on the mesh": 22.4}, "principal_values_in_HSE06_MHz": [70.7, -14.3, -1.69], "axis_of_b_in_HSE06": "-0.48 0.28 0.83"}, {"nucleus": "¹³C", "count": 1, "role": "the defect's own", "place_Å": "-0.50 0.28 -0.37", "from_the_nearest_atom_with_the_most_spin_Å": 1.36, "neighbours": "1 C at 1.36 Å and 2 Si at 1.78 Å", "spin_on_each_atom": {"HSE06": 0.649, "DD-PBE0": 0.631, "r²SCAN": 0.645, "PBEsol": 0.579, "PBEsol on the mesh": 0.585}, "spin_in_its_sphere_in_HSE06": {"s": 0.014, "p": 0.325}, "isotropic_a_MHz": {"HSE06": 12.0, "DD-PBE0": 9.66, "r²SCAN": 36.9}, "core's_part_of_a_in_HSE06_MHz": -35.0, "axial_b_MHz": {"HSE06": 24.3, "DD-PBE0": 23.5, "r²SCAN": 25.7, "PBEsol": 20.3, "PBEsol on the mesh": 20.5}, "principal_values_in_HSE06_MHz": [60.6, -18.5, -6.16], "axis_of_b_in_HSE06": "0.50 0.87 0.00"}, {"nucleus": "²⁹Si", "count": 1, "place_Å": "-1.78 1.02 0.62", "from_the_nearest_atom_with_the_most_spin_Å": 2.64, "neighbours": "4 C at 1.78 to 1.89 Å", "spin_on_each_atom": {"HSE06": 0.055, "DD-PBE0": 0.056, "r²SCAN": 0.052, "PBEsol": 0.059, "PBEsol on the mesh": 0.057}, "spin_in_its_sphere_in_HSE06": {"s": 0.011, "p": 0.02, "d": 0.015}, "isotropic_a_MHz": {"HSE06": -52.0, "DD-PBE0": -53.3, "r²SCAN": -54.0, "PBEsol": -55.9, "PBEsol on the mesh": -51.6}, "axial_b_MHz": {"HSE06": -4.75, "DD-PBE0": -4.82, "r²SCAN": -4.57, "PBEsol": -4.84, "PBEsol on the mesh": -4.93}, "principal_values_in_HSE06_MHz": [-61.5, -47.4, -47.1], "axis_of_b_in_HSE06": "0.79 -0.46 -0.41"}, {"nucleus": "²⁹Si", "count": 1, "place_Å": "-0.13 0.08 -2.10", "from_the_nearest_atom_with_the_most_spin_Å": 2.56, "neighbours": "4 C at 1.78 to 1.88 Å", "spin_on_each_atom": {"HSE06": 0.077, "DD-PBE0": 0.079, "r²SCAN": 0.073, "PBEsol": 0.082, "PBEsol on the mesh": 0.082}, "spin_in_its_sphere_in_HSE06": {"s": 0.01, "p": 0.016, "d": 0.025}, "isotropic_a_MHz": {"HSE06": -46.1, "DD-PBE0": -47.5, "r²SCAN": -48.1, "PBEsol": -51.2, "PBEsol on the mesh": -49.6}, "axial_b_MHz": {"HSE06": -3.47, "DD-PBE0": -3.47, "r²SCAN": -3.31, "PBEsol": -3.38, "PBEsol on the mesh": -3.43}, "principal_values_in_HSE06_MHz": [-53.0, -44.0, -41.2], "axis_of_b_in_HSE06": "-0.24 0.14 0.96"}, {"nucleus": "²⁹Si", "count": 2, "place_Å": "1.75 0.92 0.77", "from_the_nearest_atom_with_the_most_spin_Å": 1.78, "neighbours": "4 C at 1.78 to 1.88 Å", "spin_on_each_atom": {"HSE06": 0.049, "DD-PBE0": 0.05, "r²SCAN": 0.046, "PBEsol": 0.053, "PBEsol on the mesh": 0.053}, "spin_in_its_sphere_in_HSE06": {"s": 0.009, "p": 0.015, "d": 0.017}, "isotropic_a_MHz": {"HSE06": -42.2, "DD-PBE0": -43.3, "r²SCAN": -43.7, "PBEsol": -45.5, "PBEsol on the mesh": -43.5}, "axial_b_MHz": {"HSE06": -3.97, "DD-PBE0": -4.0, "r²SCAN": -3.74, "PBEsol": -3.96, "PBEsol on the mesh": -4.1}, "principal_values_in_HSE06_MHz": [-50.2, -38.5, -38.1], "axis_of_b_in_HSE06": "0.78 0.53 0.34"}, {"nucleus": "¹³C", "count": 4, "place_Å": "-3.22 0.03 0.00", "from_the_nearest_atom_with_the_most_spin_Å": 3.75, "neighbours": "4 Si at 1.85 to 1.91 Å", "spin_on_each_atom": {"HSE06": 0.032, "DD-PBE0": 0.033, "r²SCAN": 0.033, "PBEsol": 0.035, "PBEsol on the mesh": 0.039}, "spin_in_its_sphere_in_HSE06": {"s": 0.005, "p": 0.013}, "isotropic_a_MHz": {"HSE06": 17.3, "DD-PBE0": 17.4, "r²SCAN": 18.1, "PBEsol": 17.8, "PBEsol on the mesh": 15.6}, "core's_part_of_a_in_HSE06_MHz": -0.92, "axial_b_MHz": {"HSE06": 1.57, "DD-PBE0": 1.58, "r²SCAN": 1.61, "PBEsol": 1.6, "PBEsol on the mesh": 1.95}, "principal_values_in_HSE06_MHz": [20.4, 15.7, 15.7], "axis_of_b_in_HSE06": "0.98 0.15 -0.11"}, {"nucleus": "²⁹Si", "count": 4, "place_Å": "-3.14 3.60 0.64", "from_the_nearest_atom_with_the_most_spin_Å": 5.33, "neighbours": "4 C at 1.85 to 1.89 Å", "spin_on_each_atom": {"HSE06": 0.014, "DD-PBE0": 0.015, "r²SCAN": 0.015, "PBEsol": 0.016, "PBEsol on the mesh": 0.014}, "spin_in_its_sphere_in_HSE06": {"s": 0.003, "p": 0.005, "d": 0.001}, "isotropic_a_MHz": {"PBEsol": -17.0, "PBEsol on the mesh": -11.9}, "axial_b_MHz": {"HSE06": -0.9, "DD-PBE0": -0.93, "r²SCAN": -0.97, "PBEsol": -0.96, "PBEsol on the mesh": -0.99}, "principal_values_in_HSE06_MHz": [-16.0, -13.3, -13.2], "axis_of_b_in_HSE06": "0.86 -0.27 -0.44"}, {"nucleus": "¹³C", "count": 2, "place_Å": "1.58 0.92 2.62", "from_the_nearest_atom_with_the_most_spin_Å": 2.77, "neighbours": "4 Si at 1.86 to 1.89 Å", "spin_on_each_atom": {"HSE06": 0.031, "DD-PBE0": 0.032, "r²SCAN": 0.032, "PBEsol": 0.034, "PBEsol on the mesh": 0.033}, "spin_in_its_sphere_in_HSE06": {"s": 0.004, "p": 0.015}, "isotropic_a_MHz": {"HSE06": 11.9, "DD-PBE0": 11.7, "r²SCAN": 12.9, "PBEsol": 11.4}, "core's_part_of_a_in_HSE06_MHz": -1.26, "axial_b_MHz": {"HSE06": 1.7, "DD-PBE0": 1.73, "r²SCAN": 1.75, "PBEsol": 1.79, "PBEsol on the mesh": 1.71}, "principal_values_in_HSE06_MHz": [15.3, 10.2, 10.1], "axis_of_b_in_HSE06": "0.30 0.25 0.92"}], "zero_field_splitting": {"about": "It's for H = D(Sz² − S(S+1)/3) + E(Sx² − Sy²), and has only the electrons' magnetic dipole interaction, in one spin-polarised determinant. That leaves out spin–orbit coupling, which matters beside heavier atoms, or where two spins share one atom or a diatomic. It isn't corrected for spin contamination, which can change it by tens of per cent. A D or an E under about 150 MHz can be wholly the supercell's, and where E is near D/3, D's sign means little. Unless symmetry makes it zero, a small E beside a large D is rough, and is given only as a bound. It missed its check against 8 measured centres in diamond, SiC and h-BN: HSE06's median error in D's size was 42%, with 6 too large, and PBEsol's was 23%.", "D_MHz": {"HSE06": 2273, "DD-PBE0": 2276, "r²SCAN": 2470, "PBEsol": 2235}, "size_of_E_MHz": {"HSE06": 77, "DD-PBE0": 70, "r²SCAN": 115, "PBEsol": 55}, "axis_in_HSE06": "0.72 -0.42 0.55"}, "agreement_between_methods": {"about": "Each is against HSE06. The overlap is 1 − Σ|s − s′|/Σ(|s| + |s′|) over all atoms, and is 1 where their spins are the same. The counts and the mean are over the shells above that have a principal value of 5 MHz or more in HSE06, and the mean is of the changes' sizes, in the principal value whose axis lies nearest to that of HSE06's largest.", "DD-PBE0": {"overlap_of_the_atoms'_spins": 0.98, "shells_with_the_same_sign_of_a": "8 of 8", "same_strongest_shell": true, "mean_change_in_the_largest_principal_value_percent": 3}, "r²SCAN": {"overlap_of_the_atoms'_spins": 0.99, "shells_with_the_same_sign_of_a": "8 of 8", "same_strongest_shell": true, "mean_change_in_the_largest_principal_value_percent": 15}, "PBEsol": {"overlap_of_the_atoms'_spins": 0.93, "shells_with_the_same_sign_of_a": "8 of 8", "same_strongest_shell": false, "mean_change_in_the_largest_principal_value_percent": 11}}, "host_crystal": {"space_group": "P6_3mc", "primitive_cell_Å": ["3.0779 0.0000 0.0000", "-1.5390 2.6655 0.0000", "0.0000 0.0000 10.0772"], "supercell_matrix": [[0, 4, 0], [2, -1, -1], [-5, -2, 0]], "nearest_image_Å": 12.3}, "run_times": ["a rough start in PBEsol or PBEsol+U, an HSE06 relaxation, and the couplings in HSE06 and then in the three other methods, and in PBEsol on a mesh, in VASP (161 atoms): 3,681 s on 16 vCPUs (AMD EPYC).", "a rough start in PBEsol or PBEsol+U and an HSE06 relaxation of the other state, in VASP (161 atoms): 1,662 s on 16 vCPUs (AMD EPYC)."]}